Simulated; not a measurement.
{"fragment": "Mo(PhEt)2", "formula": "MoC16H20", "covered_by": "PhEt*, 2 in the cell, or 1.1 a nm²", "abbreviations": {"PhEt": "ethylbenzene, C8H10"}, "face": "Mo(110)", "about": "Part of a network of reactions for the thermal atomic layer deposition of Mo on itself. The slab was cut from the crystal at rev-vdW-DF2's lattice (a = 3.149 Å), and is 6.7 Å thick, with its lowest 50% of atoms held. In rev-vdW-DF2's tests of this slab with Cl, CO and an adatom, a finer k-mesh than the energies' moved an energy of adsorption by up to 0.03 eV (1.5%), a wider cell (where the site was the same) by 0.02 eV (0.8%), and more held layers by 0.02 eV (0.9%), where the percentages are of those energies' mean size. ", "method": "Plane-wave PAW DFT in our DFT code. rev-vdW-DF2 made the structures and vibrations, from starts that learned potentials proposed, and r²SCAN+rVV10, optB88-vdW and RPBE are single points on those structures. optB88-vdW is close kin to rev-vdW-DF2, so their agreement shows little. RPBE has no dispersion, so it binds large fragments too weakly, to the slab and to each other. A star marks what is adsorbed. Energies are electronic, with no zero-point energy unless they say so. PET-MAD ran with D3 dispersion. The slab is Mo100, with its lowest 50 atoms held, in a cell of 1.75 nm² by 27.5 Å, with a dipole correction. Its k-mesh is 2×2 shifted for structures and 3×3 for energies, which are extrapolated from a Gaussian smearing of 0.2 eV. Each energy had a search for lower electronic states. rev-vdW-DF2's also tested for a magnet, and the other methods have spin only where it found one. In a bond or a structure the slab's atoms are marked (s) and the layer's (l), and z is from the slab's highest atom under the layer alone. Atoms count as bonded within 1.22 times the sum of their covalent radii plus 0.1 Å, and hollows of different stacking aren't told apart. Wavenumbers are with the slab held still, so by the reduced mass the stretch of a bond to one of its atoms is too low, by up to about half where that atom is much the lighter. The layer is held still too, so the stretch of a heavy atom's bond to one of its light atoms can be several times too low. The layer's copies are spectators, and whatever the equation names is added to them. Every structure has that same count, which stay whole on the slab but are arranged anew, and its energy is taken against the layer alone, as its own search arranged it, which needn't be the lowest way. What is added can squeeze the spectators into the rest of a small cell, which can cost more than on a wide face at this coverage. Only a metal atom that is added, bare or in a complex, may bond to spectators, and not if one of its ligands is their like. Any other bond to one counts as another species, and so as another step. Whether such a layer would form, or last at a process's temperature, isn't tested here.", "the_layer_alone_in_rev-vdW-DF2": {"copies_by_their_bonds": {"C to 1 Mo (×3); C to 2 Mo (×2); C to 3 Mo": 2}}, "known_errors": ["Against 9 binding energies of H, O and small molecules on Ru, Rh and Ir, derived from measurements, the mean absolute error was 0.33 eV (29% of the mean size) in rev-vdW-DF2, 0.49 (43%) in r²SCAN+rVV10, 0.33 (29%) in optB88-vdW and 0.29 (25%) in RPBE. In rev-vdW-DF2, all of them were too strong. RPBE's error is mostly that of NH₃ and two alkanes, which it binds too weakly or not at all. In rev-vdW-DF2, 7 differences between them of over 0.2 eV (0.61 on average) were 25% off, and 100% had the right sign. So rev-vdW-DF2 missed our pass mark (0.2 eV and 25%, with differences under 50% off and 85% right in sign). Trends between faces are barely tested. No measured case had a halogen, a precursor or a large ligand, or was on Mo or a compound.", "In all 26 whole reactions that were checked against tabulated enthalpies (of metal halides, carbonyls and RuO₄), all four methods put the way from the gaseous precursor to the film too far uphill, by a mean 1.6 to 1.9 eV a molecule (47% to 57% of the mean size). Their spread doesn't show this error, and how it's shared among the steps is unknown.", "That check is of clean faces. Among spectators only two values were checked, water's binding among O on Ru and CO's barrier to burning among O on Rh (with 0.44 of a layer, against the measured 0.5), and the mean absolute error was 0.18 eV (20% of the mean size) in rev-vdW-DF2, 0.33 (37%) in r²SCAN+rVV10, 0.18 (21%) in optB88-vdW and 0.27 (30%) in RPBE. These are too few for a pass.", "A lower arrangement may exist. A fragment that is no step's reactant has seldom had such a start.", "Of 161 random states and tops on covered faces, a search twice as long from another seed found one lower by over 0.1 eV for 29 (18%), by 1.12 eV at most, and only a higher one for 25. It found one for 1 of the 2 that had none.", "In 14 random cases with no spin in the narrower cells, VASP's r²SCAN+rVV10 gave the saddles' heights over their two ends within 0.008 eV of this program's on average (1.0% of their mean size), and 0.04 eV at worst."], "search": "The learned potential PET-MAD relaxed 56 starts, and then 32 changes to the lowest. The starts brought the free molecule down onto the layer or into a hole in it, or took its poses from the clean face, so a lower form may lie behind a barrier. One more had DFT's state on the clean face, held while the spectators settled. Another learned potential relaxed the lowest again. DFT relaxed 5 of the proposed structures.", "reaction": "Mo(PhEt)2(g) → Mo(PhEt)2*", "its_energy_eV": {"covered": {"rev-vdW-DF2": -1.79, "r²SCAN+rVV10": -2.04, "optB88-vdW": -1.81, "RPBE": 1.1, "range": "3.14 eV, 186% of their mean size (0.25 eV without RPBE)", "signs": "differ, but only by RPBE's"}, "clean": {"rev-vdW-DF2": -2.2, "r²SCAN+rVV10": -2.51, "optB88-vdW": -2.11, "RPBE": 0.21}}, "rise_from_the_clean_face_eV": {"rev-vdW-DF2": 0.41, "r²SCAN+rVV10": 0.48, "optB88-vdW": 0.3, "RPBE": 0.89, "range": "0.59 eV, 113% of their mean size (0.18 eV without RPBE)", "signs": "agree"}, "in_rev-vdW-DF2": {"bonded": "C to 1 Mo (×4); C to 3 Mo", "bonded_on_the_clean_face": "C to 1 Mo (×3); C to 3 Mo; C to 2 Mo", "bonds_to_the_slab_Å": {"C27–Mo(s)": [2.43], "C28–Mo(s)": [2.63], "C30–Mo(s)": [2.27], "C32–Mo(s)": [2.42, 2.53, 2.57], "C34–Mo(s)": [2.25]}, "own_bonds_Å": {"C2–C6": 1.53, "Mo1–C9": 2.26, "C6–C9": 1.51, "Mo1–C10": 2.27, "C9–C10": 1.43, "Mo1–C12": 2.26, "C10–C12": 1.42, "Mo1–C14": 2.24, "C12–C14": 1.43, "Mo1–C16": 2.29, "C14–C16": 1.42, "Mo1–C18": 2.25, "C9–C18": 1.44, "C16–C18": 1.42, "C20–C24": 1.52, "Mo1–C27": 2.38, "C24–C27": 1.53, "Mo1–C28": 2.38, "C27–C28": 1.47, "Mo1–C30": 2.24, "C28–C30": 1.46, "Mo1–C32": 2.46, "C30–C32": 1.49, "Mo1–C34": 2.23, "C32–C34": 1.5, "Mo1–C36": 2.34, "C27–C36": 1.46, "C34–C36": 1.46}, "bader_charge_e": -0.81, "bader_charges_e": {"Mo1": 1.09, "C2": 0.03, "C6": 0.07, "C9": -0.11, "C10": -0.12, "C12": -0.13, "C14": -0.13, "C16": -0.11, "C18": -0.14, "C20": 0.01, "C24": 0.06, "C27": -0.22, "C28": -0.21, "C30": -0.32, "C32": -0.32, "C34": -0.33, "C36": -0.2}, "work_function_eV": {"the_layer_alone": 3.9, "with_it": 3.45}, "wavenumbers_cm-1": "37 43 50 66 68 89 97 106 106 142 163 175 197 214 226 236 242 272 280 302 327 350 369 371 379 403 422 458 475 493 519 525 543 595 604 609 637 680 734 737 759 772 788 803 809 822 828 846 873 892 912 933 953 966 973 975 1003 1010 1043 1045 1055 1059 1061 1104 1110 1120 1171 1173 1220 1229 1239 1263 1266 1293 1302 1315 1321 1349 1358 1372 1373 1385 1397 1414 1417 1420 1431 1438 1442 1451 1469 2702 2780 2829 2889 2929 2932 2936 2961 2993 3001 3003 3010 3014 3031 3046 3048 3066 3075 3085 3086", "to_the_nearest_spectators_Å": ["H31–H(l) 2.33", "C2–H(l) 2.92"], "structure_Å": "Mo1 0.00 0.00 3.97; C2 -3.93 0.29 4.30; H3 -4.05 -0.73 4.70; H4 -3.54 0.20 3.28; H5 -4.93 0.73 4.23; C6 -3.02 1.15 5.18; H7 -3.50 1.28 6.17; H8 -2.95 2.16 4.75; C9 -1.62 0.63 5.41; C10 -0.53 1.55 5.54; H11 -0.72 2.61 5.37; C12 0.80 1.10 5.77; H13 1.62 1.82 5.83; C14 1.05 -0.30 5.93; H15 2.07 -0.66 6.10; C16 -0.03 -1.22 5.91; H17 0.15 -2.29 6.02; C18 -1.34 -0.77 5.60; H19 -2.15 -1.50 5.50; C20 2.54 -3.13 3.38; H21 2.31 -3.74 2.48; H22 3.45 -3.53 3.83; H23 1.71 -3.27 4.10; C24 2.73 -1.66 3.03; H25 3.00 -1.10 3.94; H26 3.60 -1.56 2.35; C27 1.51 -0.97 2.40; C28 1.57 0.48 2.24; H29 2.51 0.98 2.51; C30 0.35 1.28 2.17; H31 0.38 2.36 2.37; C32 -0.91 0.61 1.76; H33 -1.84 1.20 2.00; C34 -1.02 -0.83 2.17; H35 -1.99 -1.29 2.38; C36 0.20 -1.61 2.28; H37 0.11 -2.68 2.52; Mo(s) 1.64 -1.19 -0.01; Mo(s) 0.70 1.41 -0.07; Mo(s) -2.10 1.43 -0.17; Mo(s) -1.11 -1.14 -0.06; H(l) 1.39 4.43 2.67; H(l) -4.47 2.46 2.44"}, "run_times": ["a search for a fragment's layers with the learned potential PET-MAD (226 atoms): 3,383 s on 16 vCPUs (AMD EPYC).", "anneals by molecular dynamics, and relaxations with a learned potential, and not DFT (136 atoms): 85 s on one shared H100.", "relaxations with a learned potential, and not DFT, 2 runs (136 to 173 atoms): 2 to 3 s each on one shared H100.", "rev-vdW-DF2 relaxation of a slab in our DFT code, 9 runs (136 to 173 atoms): 460 to 3,808 s each on 16 vCPUs (AMD EPYC, Intel Xeon).", "a run of our DFT code that needed more memory, 2 runs (136 to 173 atoms): 284 to 780 s each on 16 vCPUs (AMD EPYC, Intel Xeon).", "rev-vdW-DF2 single point on a slab in our DFT code, with a search for lower electronic states, 2 runs (136 to 173 atoms): 363 to 433 s each on 32 vCPUs (AMD EPYC, Intel Xeon).", "a search for a fragment's poses with the learned potential PET-MAD (137 atoms): 719 s on 16 vCPUs (AMD EPYC).", "a search for a fragment's poses among spectators with the learned potential PET-MAD (173 atoms): 1,163 s on 16 vCPUs (Intel Xeon).", "a search for spectators' places around a held fragment with the learned potential PET-MAD (173 atoms): 259 s on 16 vCPUs (AMD EPYC).", "r²SCAN+rVV10 single point on a slab in our DFT code, with a search for lower electronic states, 2 runs (136 to 173 atoms): 302 to 777 s each on 16 vCPUs (AMD EPYC, Intel Xeon).", "optB88-vdW single point on a slab in our DFT code, with a search for lower electronic states, 2 runs (136 to 173 atoms): 105 to 182 s each on 16 vCPUs (AMD EPYC).", "RPBE single point on a slab in our DFT code, with a search for lower electronic states, 2 runs (136 to 173 atoms): 75 to 127 s each on 16 vCPUs (AMD EPYC).", "rev-vdW-DF2 single point on a slab in our DFT code, with a search for lower electronic states (136 atoms): 149 s on 16 vCPUs (Intel Xeon).", "rev-vdW-DF2 force constants of an adsorbate by finite differences in our DFT code, 7 runs (173 atoms): 1,479 to 3,603 s each on 16 vCPUs (AMD EPYC, Intel Xeon)."]}